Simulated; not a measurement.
{"formula": "La2MgTiO6", "space_group": "R-3", "property": "band gap", "method": {"name": "HSE06, without phonons or spin–orbit coupling, but for the values that name the coupling", "program": "dft"}, "notes": ["Coordinates of k are in the reciprocal axes of the conventional cell."], "structure": {"cell": {"a": 5.591, "c": 13.459}, "sites": [["La", "6c", 0, 0, 0.2499], ["Mg", "3a", 0, 0, 0], ["Ti", "3b", 0, 0, 0.5], ["O", "18f", 0.0101, 0.4348, 0.2487]], "relaxed_in": "r²SCAN", "starting_structure": "a calculated one from the Open Quantum Materials Database"}, "values": {"band_gap_eV": 4.97, "gap_type": "indirect", "valence_top_at": "Γ", "conduction_bottom_at": "zone-boundary point k = (0, 0.5, 1)", "least_direct_gap_eV": 5.02, "least_direct_gap_at": "Γ", "band_gap_with_spin_orbit_eV": 4.96}, "ground_state": {"method": "r²SCAN", "program": "dft", "energy_above_hull_meV_per_atom": 6, "band_gap_eV": 3.7, "magnetic_order": "none"}, "notes_on_the_results": {"notes": ["The gap with spin–orbit coupling is HSE06's, less the 0.01 eV that the coupling takes from the gap in r²SCAN on this structure.", "The remaining notes are on the crystal's structure and ground state.", "The crystal lies 6 meV per atom above another structure of this formula, a measured one (COD 1521493) in space group P2_1/c."], "on_the_method": {"known_error": "In our tests on 35 oxides of early transition metals to which it gave over 4 eV, HSE06's gap was always wider than the measured one, mostly an edge of absorption, by 1.0 eV on average."}}, "run_times": {"this_property": ["HSE06 single point with band energies (10 atoms, 50 k-points, bands at 2 k-points): 6 s on 16 vCPUs (AMD EPYC).", "r²SCAN+SOC single point with band energies (10 atoms, 4×4×4 k-mesh, with a search for the band edges over many further k-points): 9 s on 16 vCPUs (AMD EPYC).", "Together these used 4.0 vCPU-minutes.", "Of these, the runs added for a study of the band edges with spin–orbit coupling (methods run: r²SCAN+SOC) used 2.4 vCPU-minutes.", "A calculation may also rest on runs that weren't added for it."]}}